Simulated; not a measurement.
{"formula": "Rb3Ac2ScS6", "space_group": "C2/m", "property": "relaxed structure and formation energy", "method": {"name": "r²SCAN+rVV10", "program": "dft", "known_error": "On compounds with a large volume per atom in our tests, it missed measured formation enthalpies by 0.06 eV per atom and volumes by 1.7% on average."}, "notes": ["A learned potential took the relaxation's first steps, and DFT finished it. No distortion of lower symmetry was looked for, except any that an order of spins or orbitals brings, so the crystal may be unstable against one.", "The values with spin–orbit coupling rest on a further run, with no atom moved. All the others leave it out.", "The hull is built from a list of measured and predicted phases of these elements, in the same method. Most of those were relaxed by a learned potential and then loosely by DFT, which in a few left the potential's cell as it was.", "In our tests the cohesive energies of 22 transition metals missed by 0.4 eV per atom on average, and a compound carries its elements' errors in proportion.", "A label such as Rb1 counts that element's sites, in the structure's order.", "The formation energy is relative to bcc Rb, hcp Sc (ferromagnetic in r²SCAN+rVV10, unlike the real metal; the moments lower that metal by about 40 meV per Sc atom), fcc Ac and orthorhombic S₈.", "Our list of phases has no other structure of this formula, so none was compared.", "Actinium has no stable isotope, so this crystal is radioactive.", "The gap in r²SCAN+rVV10 is typically 20 to 30% too narrow, by our tests."], "values": {"formation_energy_eV_per_atom": -2.089, "energy_above_hull_meV_per_atom": 42, "cohesive_energy_eV_per_atom": 4.83, "band_gap_eV": 2.75, "gap_is_direct": false, "least_direct_gap_eV": 2.88, "density_g_per_cm3": 4.42, "volume_Å3_per_atom": 29.66, "magnetic_order": "none", "formation_energy_with_spin_orbit_eV_per_atom": -2.088, "band_gap_with_spin_orbit_eV": 2.69, "least_direct_gap_with_spin_orbit_eV": 2.79, "dimensions_of_bonding": 3, "is_polar": false, "nearest_neighbours_Å": {"Sc–S": 2.68, "Ac–S": 2.98, "Rb–S": 3.28}, "neighbours": {"Rb1": "6 S (4 at 3.28 and 2 at 3.53 Å) [RbS₆ octahedron, angles 72 to 108°]", "Rb2": "6 S (2 at 3.29, 2 at 3.30 and 2 at 3.51 Å) [RbS₆ octahedron, angles 71 to 104°]", "Sc": "6 S at 2.68 Å [ScS₆ octahedron]", "Ac": "6 S at 2.98 Å [AcS₆ octahedron, angles 78 to 97°]", "S1": "1 Sc at 2.68 Å, 2 Ac at 2.98 Å and 3 Rb (2 at 3.30 and 1 at 3.53 Å)", "S2": "1 Sc at 2.68 Å, 2 Ac at 2.98 Å and 3 Rb (1 at 3.28, 1 at 3.29 and 1 at 3.51 Å)"}, "lowest_mixture_of_other_formulas": [{"formula": "RbAcS2", "space_group": "R-3m", "share_of_atoms": 0.667, "formation_energy_eV_per_atom": -2.184, "structure_is_by_analogy": true}, {"formula": "RbScS2", "space_group": "R-3m", "share_of_atoms": 0.333, "formation_energy_eV_per_atom": -2.024}], "energy_above_that_mixture_meV_per_atom": 42}, "structure": {"cell": {"a": 7.347, "b": 12.721, "c": 8.003, "beta": 107.88}, "sites": [["Rb", "2a", 0, 0, 0], ["Rb", "4g", 0, 0.3309, 0], ["Sc", "2d", 0, 0.5, 0.5], ["Ac", "4h", 0, 0.1664, 0.5], ["S", "4i", 0.2646, 0, 0.6982], ["S", "8j", 0.217, 0.3489, 0.6977]], "relaxed_in": "r²SCAN+rVV10", "before_relaxation": {"source": "a calculated one from the Alexandria database", "space_group": "C2/m", "cell": {"a": 7.398, "b": 12.814, "c": 8.103, "beta": 107.8}, "sites": [["Rb", "2a", 0, 0, 0], ["Rb", "4g", 0, 0.3333, 0], ["Sc", "2d", 0, 0.5, 0.5], ["Ac", "4h", 0, 0.1666, 0.5], ["S", "4i", 0.2626, 0, 0.6944], ["S", "8j", 0.2167, 0.3485, 0.6951]]}}, "notes_on_the_results": {"notes": ["Through its 6 S, Sc shares edges with 6 Ac. Through its 6 S, Ac shares edges with 3 Sc and 3 Ac. That count leaves out Rb.", "No moments survive from a start with parallel spins.", "The band gap is indirect, from Γ to the zone-boundary point k = (0, 1, 0). The least direct gap lies at the zone-boundary point k = (0, 1, 0). Here k is in the reciprocal axes of the conventional cell."]}, "run_times": {"relaxation_and_ground_state": ["The learned potential PET-MAD, first guess at the structure, which DFT may not use (12 atoms): 11 s on 4 vCPUs (Intel Xeon).", "r²SCAN+rVV10 single point, 2 runs (12 atoms, 3×3×3 k-mesh): 27 s and 63 s (spin-polarised) on 4 vCPUs (Intel Xeon).", "r²SCAN+rVV10 single point (12 atoms, 5×5×5 k-mesh): 14 s on 16 vCPUs (Intel Xeon).", "r²SCAN+rVV10 relaxation (12 atoms, 3×3×3 k-mesh, 5 steps): 30 s on 16 vCPUs (Intel Xeon).", "r²SCAN+rVV10 single point with band energies, 2 runs (12 atoms, 3×3×3 k-mesh): 9 s (bands at 35 k-points) and 27 s (bands at 77 k-points) on 16 vCPUs (Intel Xeon).", "r²SCAN+rVV10 single point with band energies (12 atoms, 3×3×3 k-mesh, bands at 17 k-points): 22 s on 4 vCPUs (Intel Xeon).", "r²SCAN+rVV10+SOC single point with band energies (12 atoms, 3×3×3 k-mesh, bands at 11 k-points): 42 s on 16 vCPUs (Intel Xeon).", "Together these used 41 vCPU-minutes."]}}